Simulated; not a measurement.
{"formula": "In4As3Se", "space_group": "I-42m", "property": "electric field gradients and quadrupole couplings", "method": {"name": "r²SCAN+rVV10", "program": "dft", "known_error": "In our tests on 74 crystals, 83 quadrupole couplings of various elements lay typically 10% from the measured ones, and within 25% four times in five, though small ones can be far off."}, "notes": ["The gradients are for atoms at rest. Vzz is the tensor's principal value of largest size. A coupling is the size of eQVzz/h, for the isotope's tabulated quadrupole moment Q (Stone, IAEA, INDC(NDS)-0833, 2021). A site's number counts its element's sites in the structure's order.", "Spin–orbit coupling is left out, which can move the gradients at and beside In. In our tests it moved some heavy elements' by next to nothing, and Bi's in Bi₂Se₃ by over half."], "caution": "Some of these results are doubtful; see the notes after them.", "values": {"sites": {"In": {"Vzz_1e21_V_per_m2": 10.4, "asymmetry": 0.04, "isotope": "115In", "quadrupole_coupling_size_MHz": 194, "highest_NQR_line_MHz": 32.4}, "As1": {"Vzz_1e21_V_per_m2": -0.98, "asymmetry": 0.0, "Vzz_axis": "along c", "isotope": "75As", "quadrupole_coupling_size_MHz": 7.36, "highest_NQR_line_MHz": 3.68}, "As2": {"Vzz_1e21_V_per_m2": 0.59, "asymmetry": 0.0, "Vzz_axis": "along c", "isotope": "75As", "quadrupole_coupling_size_MHz": 4.46, "highest_NQR_line_MHz": 2.23}, "Se": {"Vzz_1e21_V_per_m2": null}}}, "structure": {"cell": {"a": 6.181, "c": 12.36}, "sites": [["In", "8i", 0.2431, 0.2431, 0.1281], ["As", "2a", 0, 0, 0], ["As", "4d", 0, 0.5, 0.25], ["Se", "2b", 0, 0, 0.5]], "relaxed_in": "r²SCAN+rVV10", "starting_structure": "a calculated one from the Materials Project"}, "ground_state": {"method": "r²SCAN+rVV10", "program": "dft", "energy_above_hull_meV_per_atom": 104, "magnetic_order": "none"}, "notes_on_the_results": {"notes": ["In 10²¹ V/m², Vzz comes out as −0.29 (asymmetry 0.00) at Se. That isn't given as a value, since it changes much with the k-points.", "At As1, a coarser mesh of k-points changes the gradient by 11%.", "At As2, a coarser mesh of k-points changes the gradient by 10%.", "By Löwdin's projections, As1's p orbital along the axis of Vzz holds 1.24 electrons, and the two across it 1.23 each on average; As2's p orbital along the axis of Vzz holds 1.23 electrons, and the two across it 1.24 each on average. These counts move charge from anions to cations, so they compare only between sites with like neighbours, and to about 0.03 electron. In our tests an imbalance of under 0.2 electron followed the gradient poorly.", "At In, a coarser mesh of k-points may change the gradient by up to a quarter, or by 0.04 × 10²¹ V/m² where it is small."]}, "run_times": {"this_property": ["r²SCAN+rVV10 single point with electric field gradients, 2 runs (8 atoms): 13 s (864 k-points) and 18 s (2,025 k-points) on 16 vCPUs (AMD EPYC).", "r²SCAN+rVV10 single point (8 atoms, 392 k-points): 44 s on 4 vCPUs (AMD EPYC).", "Together these used 11 vCPU-minutes."]}}